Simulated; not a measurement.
{"formula": "Rb3CeV2O8", "space_group": "P-3m1", "property": "refractive index and optical absorption", "method": {"name": "r²SCAN+U by independent particles, moved to HSE06's gap, without excitons, local fields, phonons or spin–orbit coupling", "program": "dft", "known_error": "We have no test on magnets, and in our tests on 54 other crystals with direct gaps over 1.2 eV, it missed the refractive index measured below the gap by 3% on average."}, "notes": ["Spin–orbit coupling, which is left out, splits a partly filled f shell, and may change the gap and this spectrum markedly.", "The onsets share the error of HSE06's gap. We have no test on such magnets, and in our tests on 44 magnetic insulators of 3d metals HSE06 missed the measured gap by 0.7 eV on average.", "The remaining notes are on the crystal's structure and ground state.", "In our tests on UO₂, CeO₂ and CeF₃, the gap in r²SCAN+U was about 1 to 3 eV too narrow (against the measured gaps in Chen and Kaltsoyannis, J. Phys. Chem. C 126, 11426, 2022; Lukens et al., Chemical Science, 2023; and Itoh et al., Journal of Luminescence, 2009).", "r²SCAN+U can choose the wrong magnetic order, or give one to a crystal that really has none."], "caution": "Some of these results are doubtful; see the notes after them.", "values": {"refractive_index_at_long_wavelengths": 1.79, "electronic_permittivity": 3.2, "refractive_index_at_589_nm": 1.82, "refractive_index_at_589_nm_by_polarisation": {"across c": 1.8, "along c": 1.86}, "birefringence_at_long_wavelengths": 0.052, "birefringence_at_589_nm": 0.054, "abbe_number": null, "onset_of_direct_absorption_at_1_per_μm_eV": 5.66, "onset_above_band_gap_eV": 2.97, "onset_of_direct_absorption_at_10_per_μm_eV": 5.92, "direct_absorption_at_589_nm_per_μm": 0, "efficiency_of_an_ideal_solar_cell_0.5_μm_thick_by_direct_absorption_percent": 0.9}, "structure": {"cell": {"a": 6.123, "c": 7.912}, "sites": [["Rb", "1a", 0, 0, 0], ["Rb", "2d", "1/3", "2/3", 0.3057], ["Ce", "1b", 0, 0, 0.5], ["V", "2d", "1/3", "2/3", 0.755], ["O", "2d", "1/3", "2/3", 0.9633], ["O", "6i", 0.1794, 0.8206, 0.6793]], "relaxed_in": "r²SCAN+U (U = 1 eV on Ce and 1 eV on V)", "starting_structure": "a calculated one from the Alexandria database"}, "ground_state": {"method": "r²SCAN+U", "program": "dft", "energy_above_hull_meV_per_atom": 0, "magnetic_order": "ferromagnetic", "kind_of_order_is_decided_in_this_method": false}, "notes_on_the_results": {"notes": ["Every transition is moved up by 1.68 eV, which makes the least direct gap 2.69 eV, as in HSE06. That is also its band gap.", "The transition across r²SCAN+U's least direct gap, at Γ, is forbidden or nearly so: its Kane energy 2|p|²/m is under 0.01 eV. The first transition at that point whose mean Kane energy is 1 eV or more lies 2.98 eV higher.", "Direct absorption that is under 1 per μm, but can still matter in a thick piece, begins at the least direct gap of 2.69 eV.", "The polarisations' onsets lie close together: their spread, from where one reaches 1 per μm to where all do, is 0.01 eV.", "Up to 10 eV, the mean ε₂, smoothed by 0.1 eV, has peaks of 4.1 at 6.2 eV, 3.9 at 7.3 eV and 4.8 at 8.7 eV.", "The mean index rises by 0.0248 from 656 to 486 nm, for an Abbe number of 33.1, which doesn't count, since the crystal absorbs at or near those wavelengths.", "Sunlight (AM1.5G) offers 4.1 mA/cm² above the band gap of 2.69 eV, of which a film 500 nm thick on a mirror, with no reflection at its front, absorbs 0.4. With only the radiative loss of a perfect absorber with that gap, a film's efficiency would be 0.9%. That is as uncertain as the absorption near the edge.", "The shift exceeds the gap that it corrects, so the strength of the absorption near the edge is uncertain. Where that absorption is strong, the index is uncertain too, even at long wavelengths. In a magnet one shift for all transitions is crude, and those within an ion's own shell, which colour many such crystals, are missing. r²SCAN+U misplaces the f levels of Ce, so the transitions from or to them are unreliable.", "The remaining notes are on the crystal's structure and ground state.", "The magnetic order is undecided, since the lowest states are too close to rank with confidence."]}, "run_times": {"this_property": ["HSE06 single point with band energies (14 atoms, 36 k-points, bands at 3 k-points, spin-polarised): 59 s on 16 vCPUs (AMD EPYC).", "r²SCAN+U single point with independent-particle optics, 2 runs (14 atoms, 144 k-points, spin-polarised): 76 s (1 k-point for the optics, 42 empty bands) and 33 min (73 empty bands, k·p interpolation between the k-points) on 4 vCPUs (Intel Xeon).", "Together these used 2.6 vCPU-hours."]}}